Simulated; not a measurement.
{"formula": "Ir2CuGa2", "space_group": "P4/mbm", "property": "relaxed structure and formation energy", "method": {"name": "r²SCAN", "program": "our DFT code", "known_error": "On alloys and other crystals with few anions or none in our tests, it missed measured formation enthalpies by 0.05 eV per atom and volumes by 1.5% on average. Its competing phases and elements may have used any of our builds. Put on one zero, their energies agreed within 0.13 meV per atom in nine of ten, but about one magnetic run in fifty ended in another state."}, "notes": ["A learned potential took the relaxation's first steps, and DFT finished it. No distortion of lower symmetry was looked for, except any that an order of spins or orbitals brings, so the crystal may be unstable against one.", "The values with spin–orbit coupling rest on a further run, with no atom moved. All the others leave it out. In our tests on six compounds, our DFT code and VASP differed by 0.01 eV per atom on average in the coupling's effect on the formation energy.", "The hull is built from a list of measured and predicted phases of these elements, in the same method. Most of those were relaxed by a learned potential and then loosely by DFT, which in a few left the potential's cell as it was.", "In our tests the cohesive energies of 22 transition metals missed by 0.4 eV per atom on average, and a compound carries its elements' errors in proportion.", "The states at the Fermi level are averaged over about 0.1 eV.", "The formation energy is relative to fcc Ir, fcc Cu and α-Ga.", "Our list of phases has no other structure of this formula, so none was compared."], "caution": "Some of these results are doubtful; see the notes after them.", "values": {"formation_energy_eV_per_atom": -0.255, "energy_above_hull_meV_per_atom": 109, "cohesive_energy_eV_per_atom": 5.02, "band_gap_eV": 0.0, "states_at_fermi_level_per_eV_per_atom": 0.29, "unenhanced_sommerfeld_coefficient_mJ_per_K2_per_mol_of_atoms": 0.69, "density_g_per_cm3": 13.42, "volume_Å3_per_atom": 14.54, "magnetic_order": "none", "formation_energy_with_spin_orbit_eV_per_atom": -0.233, "band_gap_with_spin_orbit_eV": 0.0, "states_at_fermi_level_with_spin_orbit_per_eV_per_atom": 0.31, "dimensions_of_bonding": 3, "is_polar": false, "nearest_neighbours_Å": {"Ir–Ga": 2.48, "Ir–Cu": 2.68}, "neighbours": {"Ir": "6 Ga (2 at 2.48 and 4 at 2.57 Å), 2 Cu at 2.68 Å and 3 Ir (1 at 2.94 and 2 at 2.95 Å)", "Cu": "4 Ir at 2.68 Å, 2 Cu at 2.95 Å and 8 Ga at 3.05 Å", "Ga": "6 Ir (2 at 2.48 and 4 at 2.57 Å), 3 Ga (2 at 2.95 and 1 at 3.01 Å) and 4 Cu at 3.05 Å"}, "lowest_mixture_of_other_formulas": [{"formula": "Ir6CuGa5", "space_group": "Cmmm", "share_of_atoms": 0.64, "formation_energy_eV_per_atom": -0.396, "structure_is_by_analogy": true}, {"formula": "Ir3Ga5", "space_group": "P-4n2", "share_of_atoms": 0.213, "formation_energy_eV_per_atom": -0.517, "structure_is_from": "the Materials Project"}, {"formula": "Cu", "share_of_atoms": 0.147}], "energy_above_that_mixture_meV_per_atom": 109}, "structure": {"cell": {"a": 7.016, "c": 2.953}, "sites": [["Ir", "4g", 0.148, 0.648, 0], ["Cu", "2a", 0, 0, 0], ["Ga", "4h", 0.3484, 0.8484, 0.5]], "relaxed_in": "r²SCAN", "before_relaxation": {"source": "a calculated one from the Alexandria database", "space_group": "P4/mbm", "cell": {"a": 7.094, "c": 2.98}, "sites": [["Ir", "4g", 0.1466, 0.6466, 0], ["Cu", "2a", 0, 0, 0], ["Ga", "4h", 0.3468, 0.8468, 0.5]]}}, "notes_on_the_results": {"notes": ["In a separate calculation of its elastic constants at 0 K, a strain lowered the structure's energy, so it came out mechanically unstable. These values are for it undistorted.", "No lower state came from starting with parallel spins."]}, "run_times": {"relaxation_and_ground_state": ["The learned potential PET-MAD, first guess at the structure, which DFT may not use (10 atoms): 15 s on 4 vCPUs (AMD EPYC).", "Our DFT code, r²SCAN single point, 5 runs (10 atoms): from 10 s (216 k-points, light settings) to 20 s (600 k-points) on 4 vCPUs (AMD EPYC), summing to 72 s.", "Our DFT code, r²SCAN relaxation (10 atoms, 252 k-points, 6 steps): 24 s on 4 vCPUs (AMD EPYC).", "Our DFT code, r²SCAN single point with band energies (10 atoms, 288 k-points, bands at 168 k-points): 10 s on 16 vCPUs (AMD EPYC).", "Our DFT code, r²SCAN single point with density of states (10 atoms, 162 k-points, 1,296-point k-mesh for the density of states): 22 s on 4 vCPUs (AMD EPYC).", "Our DFT code, r²SCAN+SOC single point with density of states (10 atoms, 162 k-points, 1,296-point k-mesh for the density of states): 30 s on 16 vCPUs (AMD EPYC).", "Together these used 20 vCPU-minutes."]}}